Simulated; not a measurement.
{"formula": "CaCr(CO3)2", "space_group": "P-1", "property": "Bader charges", "method": {"name": "r²SCAN+U (U = 1 eV on Cr), with Bader's analysis of the density", "program": "our DFT code", "known_error": "In our tests on over 100 crystals, our DFT code's and VASP's mean charges of an element differed by 0.01 e in the median, and by about 0.3 e at most, in perchlorates, where our DFT code's match a calculation with all the electrons."}, "notes": ["A Bader charge is not an oxidation state: in a salt it's usually smaller, and in an alloy it also counts how the atoms share the space.", "Our own script averages the atoms' charges, and gives any maximum of the density on a bond between two like atoms of a non-metal or metalloid to those atoms.", "The remaining notes are on the crystal's structure and ground state.", "In our tests on oxides, the gap in r²SCAN with a U missed measured ones by 0.5 eV on average, and was about as often too wide as too narrow.", "r²SCAN+U can choose the wrong magnetic order, or give one to a crystal that really has none."], "structure": {"cell": {"a": 4.719, "b": 4.952, "c": 5.954, "alpha": 91.68, "beta": 110.49, "gamma": 117.64}, "sites": [["Ca", "1a", 0, 0, 0], ["Cr", "1g", 0, 0.5, 0.5], ["C", "2i", 0.5014, 0.7264, 0.2636], ["O", "2i", 0.2381, 0.4813, 0.2745], ["O", "2i", 0.234, 0.2949, 0.7341], ["O", "2i", 0.4998, 0.0205, 0.757]], "relaxed_in": "r²SCAN+U (U = 1 eV on Cr)", "starting_structure": "a calculated one from the Alexandria database"}, "values": {"mean_charges_e": {"Ca": 1.67, "Cr": 1.56, "C": 2.37, "O": -1.33}, "mean_basin_volumes_Å3": {"Ca": 12.0, "Cr": 10.6, "C": 3.1, "O": 13.9}}, "ground_state": {"method": "r²SCAN+U", "program": "our DFT code", "energy_above_hull_meV_per_atom": 74, "magnetic_order": "antiferromagnetic"}, "run_times": {"this_property": ["Our DFT code, r²SCAN+U single point with Bader charges (20 atoms, 192 k-points, spin-polarised): 29 s on 16 vCPUs (AMD EPYC)."]}}